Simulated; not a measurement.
{"formula": "CaYbI4", "space_group": "C2/m", "property": "effective masses", "method": {"name": "r²SCAN+rVV10 without spin–orbit coupling or phonons, as the bare bands' conductivity masses, averaged over each edge's carriers at 300 K", "program": "The DFT code and BoltzTraP2 26.3.1"}, "notes": ["The layers lie in the bc plane.", "A carrier's mass is the harmonic mean over directions.", "The distance to the next band is the least at one k-point, among the states within 0.1 eV of the edge.", "A density-of-states mass gives the effective density of states at 300 K, and can lie under the conductivity mass where a band isn't parabolic.", "Spin–orbit coupling on its heavy atoms can change the masses markedly.", "Values are capped at 50 mₑ. A heavier mass is only rough, and the interpolation's noise can make it far too light.", "Coordinates of k are in the reciprocal axes of the conventional cell.", "The remaining notes are on the crystal's structure and ground state.", "r²SCAN binds trivalent Yb too weakly, by about 0.6 eV for each Yb atom beyond its usual error, and divalent YbCl₂ by 0.4, in our tests against measurement.", "r²SCAN puts ytterbium's filled 4f states too high, so the real gap may be much wider than r²SCAN's.", "The ground state's two gaps alone don't show whether spin–orbit coupling has inverted the bands.", "With spin–orbit coupling a gap in r²SCAN+rVV10 is usually too narrow, unless the bands are inverted, so it needn't be nearer the real one than the gap without."], "caution": "Some of these results are doubtful; see the notes after them.", "structure": {"cell": {"a": 15.936, "b": 4.435, "c": 7.684, "beta": 118.84}, "sites": [["Ca", "2a", 0, 0, 0], ["Yb", "2d", 0, 0.5, 0.5], ["I", "4i", 0.1275, 0, 0.4624], ["I", "4i", 0.3725, 0, 0.0407]], "relaxed_in": "r²SCAN+rVV10", "starting_structure": "a calculated one from the Open Quantum Materials Database"}, "values": {"electron_mass_mₑ": 0.66, "electron_masses_by_direction_mₑ": {"along c": 0.48, "along b": 0.48, "normal to the bc plane": 2.8}, "electron_mass_within_layers_mₑ": 0.48, "electron_density_of_states_mass_mₑ": 2.0, "effective_density_of_conduction_states_at_300_K_per_cm3": 6.9e+19, "conduction_bottom_at": "zone-boundary point k = (0.5, 0.5, −0.5)", "distance_to_the_next_conduction_band_eV": 0.03, "hole_mass_mₑ": "over 50", "hole_masses_by_direction_mₑ": {"along b": 27, "at 14° from c": "over 50", "at 14° from the normal to the bc plane": "over 50"}, "hole_mass_within_layers_mₑ": "over 50", "hole_density_of_states_mass_mₑ": 38, "effective_density_of_valence_states_at_300_K_per_cm3": 5.9e+21, "valence_top_at": "Γ", "distance_to_the_next_valence_band_eV": 0.0}, "ground_state": {"method": "r²SCAN+rVV10", "program": "dft", "energy_above_hull_meV_per_atom": 0, "magnetic_order": "none"}, "notes_on_the_results": {"notes": ["The conduction band comes within 0.02 eV of its bottom at the zone-boundary point k = (1, 0, 0) too.", "The valence band comes within 0.02 eV of its top at the zone-boundary point k = (1, 0, 0) too.", "Holes, whose edge lies at Γ: 27.3 mₑ along b, 610 at 14° from c and 1200 at 14° from the normal to the bc plane, with a harmonic mean of 77. Within the layers the mass runs from 27.3 mₑ along b to 630 along c, with a harmonic mean of 52, or 35.3 with the heavier counted as 50. Their band comes within 0.02 eV of that edge at the zone-boundary point k = (1, 0, 0), where the gap counts as direct. Their density-of-states mass, with all bands and valleys, is 37.9 mₑ. At the edge's own wavevector, the next band lies 0.03 eV lower. Among the states within 0.1 eV of the edge, that vertical distance falls to zero.", "The gap of these bands, 0.90 eV, is well under HSE06's, 3.10, so their edges may be other states than the real ones, or have other shapes.", "r²SCAN+rVV10 puts ytterbium's filled 4f states too high, so the holes here may be theirs where a real crystal's aren't."], "on_the_method": {"known_error": "We have no test on bands as narrow as its holes', whose masses depend strongly on the functional, and whose real carriers often hop as small polarons."}}, "run_times": {"this_property": ["r²SCAN+rVV10 single point with band energies (6 atoms, 96 k-points, bands at 72 k-points): 36 s on 4 vCPUs (Intel Xeon).", "r²SCAN+rVV10 single point with band energies, 4 runs (6 atoms, 96 k-points): from 8 s to 23 s (both of those: bands at 320 k-points) on 16 vCPUs (Intel Xeon), summing to 58 s.", "BoltzTraP2, band interpolation and Boltzmann transport (6 atoms, 9 bands, 577 irreducible k-points): 8 s on 4 vCPUs (Intel Xeon).", "Together these used 18 vCPU-minutes."]}}